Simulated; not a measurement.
{"formula": "Rh2Pt6Zn", "space_group": "P4_2/mnm", "property": "electric field gradients and quadrupole couplings", "method": {"name": "r²SCAN", "program": "dft", "known_error": "These runs use's own PAW data, which differ from the ground state's."}, "notes": ["The gradients are for atoms at rest. Vzz is the tensor's principal value of largest size. A coupling is the size of eQVzz/h, for the isotope's tabulated quadrupole moment Q (Stone, IAEA, INDC(NDS)-0833, 2021). A site's number counts its element's sites in the structure's order.", "Spin–orbit coupling is left out, which can move the gradients at and beside Pt. In our tests it moved some heavy elements' by next to nothing, and Bi's in Bi₂Se₃ by over half."], "caution": "Some of these results are doubtful; see the notes after them.", "values": {"sites": {"Rh": {"Vzz_1e21_V_per_m2": 2.03, "asymmetry": 0.11}, "Pt1": {"Vzz_1e21_V_per_m2": -1.23, "asymmetry": 0.37, "Vzz_axis": "along c"}, "Pt2": {"Vzz_1e21_V_per_m2": 4.5, "asymmetry": 0.65, "Vzz_axis": "at right angles to c (along its bonds to Pt and Rh)"}, "Zn": {"Vzz_1e21_V_per_m2": -0.1, "asymmetry": 0.29, "isotope": "67Zn", "quadrupole_coupling_size_MHz": 0.297, "highest_NQR_line_MHz": 0.088}}}, "structure": {"cell": {"a": 8.26, "c": 3.884}, "sites": [["Rh", "4f", 0.3347, 0.3347, 0], ["Pt", "4g", 0.3385, 0.6615, 0], ["Pt", "8i", 0.0007, 0.3276, 0], ["Zn", "2a", 0, 0, 0]], "relaxed_in": "r²SCAN", "starting_structure": "a calculated one from the Alexandria database"}, "ground_state": {"method": "r²SCAN", "program": "dft", "energy_above_hull_meV_per_atom": 28, "magnetic_order": "none"}, "notes_on_the_results": {"notes": ["At Pt1, a coarser mesh of k-points changes the gradient by 11%.", "By Löwdin's projections in the DFT code, Pt1's d orbitals hold 8.97 electrons, and dxy + dx²−y² − (dxz + dyz)/2 − dz² is −0.05, with z along the axis of Vzz; Pt2's d orbitals hold 8.97 electrons, and dxy + dx²−y² − (dxz + dyz)/2 − dz² is +0.08, with z along the axis of Vzz. These counts move charge from anions to cations, so they compare only between sites with like neighbours, and to about 0.03 electron. A positive imbalance makes Vzz more positive, but uneven p orbitals, which aren't counted, often outweigh it.", "The gradient at Pt1 and Pt2 is what is left of large parts that cancel.", "At Rh and Zn, a coarser mesh of k-points may change the gradient by up to a quarter, or by 0.04 × 10²¹ V/m² where it is small.", "We haven't compared a gradient at Pt1 and Pt2 with measurement, so the known error doesn't cover it."]}, "run_times": {"this_property": ["r²SCAN single point with electric field gradients (18 atoms, 704 k-points): 1.9 min on 4 vCPUs (Intel Xeon).", "r²SCAN single point with electric field gradients on a coarser k-mesh as a check (18 atoms, 350 k-points): 88 s on 4 vCPUs (Intel Xeon).", "r²SCAN single point (18 atoms, 350 k-points): 1.9 min on 4 vCPUs (Intel Xeon).", "Together these used 21 vCPU-minutes."]}}